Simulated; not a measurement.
{"material": "amorphous SiO₂/largely crystalline HfO₂ with an oxide layer of 50% Sc and 50% Sr", "family": "dipole layers between amorphous silica and largely crystalline hafnia", "design": {"dopant": "Sr", "codopant": "Sc", "share": 50}, "added_cations_1e14_per_cm2": {"Sc": 3.63, "Sr": 3.63}, "method": "Learned potentials made this structure. NEP89 quenched the two films, and PET-MAD relaxed them, and then, with every mass set to 25 u, melted the middle of the stack at 5000 K, held it at 3200 K for 4.5 ps, cooled it to 1400 K in 9 ps and then to 100 K, and relaxed it. r²SCAN at 500 eV (PAW, Γ point, dipole correction) then relaxed it for up to 12 steps, towards 0.12 eV/Å. Atoms tagged 0 stayed where the potentials put them, and those tagged 2 moved as one body. The undoped stacks' and crystalline oxides' values were calculated beforehand in the DFT code, with the same PAW files. A threshold shift is the vacuum step of a blank, which is the same stack with a layer of HfO₂, less this stack's.", "check_against_measurements": "This method missed its check: for six elements, differences between mean shifts were 0.32 V off, where 0.25 was allowed and predicting no change gives 0.44. That supports a large change's direction, and not its size. The other quantities are unchecked. Measured with Sc alone, in other stacks: −0.05 V for a whole film of its oxide, with fixed charge taken out (Adachi et al., ECS Transactions 11(4), 157, 2007). Measured with Sr alone, in other stacks: the most negative of five caps of unknown dose (Kirsch et al., Applied Physics Letters, 2008), whose shifts were 0.25 to 0.6 V in size (Sivasubramani et al., VLSI Symposium 2007).", "limits": "There is no silicon channel, gate metal or fixed charge, and the layer was put at the interface by hand. The potentials have no explicit long-range electrostatics. PET-MAD's energies favour large dipoles more than r²SCAN's do, so it probably exaggerates differences between layers. The slab's free faces can set its gap. The melt's height is fixed by an assumed volume for each oxide, which the added thickness mostly repeats.", "note": "This is one small glass. Its step scatters from glass to glass by 0.6 to 1.2 V, depending on the layer, so only the mean of many is a prediction. A state's shares are as the DFT code divides it among the atoms, and another division would give other shares.", "zero_of_the_shifts": "The blank only adds HfO₂ to HfO₂, which should shift nothing, yet its vacuum step lies 0.26 ± 0.05 V from that of the stack with no layer, for an unknown cause. So the zero of these shifts is unsure by about that much, and those from the blank were mostly more negative than the measured ones.", "threshold_shift_of_all_cells_V": {"mean": -0.715, "standard_error": 0.079, "cells": 128, "mean_from_the_stack_with_no_layer": -0.45}, "r2SCAN": {"vacuum_step_hafnia_less_silica_eV": 0.509, "slab_gap_eV": 3.664, "highest_filled_state_shares": {"Si": 0.0, "O": 0.95, "Hf": 0.05, "Sr": 0.0, "Sc": 0.0}, "lowest_empty_state_shares": {"Si": 0.3, "O": 0.66, "Hf": 0.0, "Sr": 0.03, "Sc": 0.0}, "threshold_shift_V": -1.75, "largest_force_left_eV_per_angstrom": 0.104, "dopants": {"Sc": {"effective_coordination_number": 4.63, "oxygen_bond_angstrom": 2.045, "share_of_its_oxygens_on_Si": 0.6, "share_of_its_oxygens_on_Hf": 0.33}, "Sr": {"effective_coordination_number": 4.6, "oxygen_bond_angstrom": 2.516, "share_of_its_oxygens_on_Si": 0.79, "share_of_its_oxygens_on_Hf": 0.26}}, "Si_O_Si_bridges": 40, "oxygens_on_one_Si": 16, "O_O_bonds": 0}, "structure_from_the_learned_potentials": {"cell_angstrom": [10.5, 10.5, 29.0], "elements": "Si Si O O O O Si Si O Si Si Si O O Si O O O O O Si Si Si O Si Si O O Si Si O Si O O O O O Si Si O O O O O O O O O O O Si O Si O O O Si O O O Si O O O O O O O O Si Si O O O O O Hf Hf Hf O O O Hf O O O O O Hf O Hf O Hf O O O O Hf O O Hf O Hf Hf Hf O O Hf Hf O Hf O O O O O Hf O O O O O Hf Hf Hf O Hf O Hf O O O O O O Hf O O O O O Hf O Hf Sr O O Sc Sc O O O O O O O Sc Sr Sr O Sc Sr", "tags": "111011101000100000101010100111110001000011100110010010100101111001100101112111111212122221212121122212221112112222121112212121122211112222221121111111111111111111", "positions_angstrom": [[0.504, 10.036, 13.756], [8.118, 1.079, 9.219], [1.792, 5.692, 9.565], [2.651, 1.291, 7.263], [5.185, 9.759, 15.772], [9.898, 8.815, 10.93], [3.742, 10.46, 15.439], [8.625, 1.405, 6.154], [8.772, 6.9, 12.231], [2.862, 2.906, 7.194], [1.826, 6.92, 8.546], [10.411, 3.842, 6.104], [2.596, 9.564, 16.177], [6.499, 3.457, 7.427], [7.624, 4.631, 7.471], [4.256, 3.054, 6.272], [7.015, 5.874, 6.647], [8.949, 10.359, 5.731], [7.622, 9.373, 12.384], [7.37, 8.236, 5.605], [10.469, 10.333, 10.86], [3.783, 0.12, 7.301], [2.383, 4.211, 10.019], [3.461, 9.398, 6.27], [8.416, 8.324, 11.553], [7.291, 8.768, 8.812], [8.755, 1.414, 7.797], [1.1, 3.542, 10.685], [8.328, 2.759, 14.325], [7.288, 3.941, 10.273], [5.862, 1.612, 14.502], [4.923, 4.507, 11.766], [2.096, 7.242, 5.4], [6.136, 8.044, 7.922], [7.091, 1.838, 5.668], [1.564, 8.942, 13.239], [9.135, 4.276, 7.017], [0.604, 6.722, 5.888], [6.324, 7.329, 6.458], [3.176, 3.6, 8.652], [3.938, 7.775, 13.52], [9.843, 9.321, 14.636], [7.354, 2.332, 9.904], [7.843, 4.937, 9.035], [9.776, 2.42, 5.522], [7.585, 7.944, 10.147], [1.765, 8.244, 9.438], [1.421, 3.504, 6.687], [3.222, 7.095, 7.723], [8.145, 4.366, 11.538], [3.409, 7.758, 6.245], [8.639, 8.682, 7.852], [5.513, 3.143, 14.223], [4.869, 7.239, 5.736], [5.639, 5.616, 12.671], [10.0, 7.893, 5.623], [8.78, 8.806, 6.204], [1.399, 0.077, 10.109], [7.026, 10.352, 9.06], [5.72, 4.241, 10.378], [3.183, 9.023, 12.985], [5.009, 3.106, 12.65], [3.41, 9.339, 11.334], [5.224, 0.85, 7.076], [3.758, 9.966, 8.762], [9.518, 3.891, 14.404], [3.4, 4.606, 11.238], [0.204, 5.249, 5.267], [0.657, 6.54, 7.505], [2.647, 9.543, 9.92], [5.748, 2.313, 6.555], [9.34, 0.735, 10.172], [8.364, 1.86, 13.044], [6.084, 2.533, 20.143], [7.88, 2.484, 23.728], [6.354, 0.568, 18.054], [7.599, 5.885, 18.36], [5.091, 4.18, 19.467], [10.096, 7.73, 19.574], [6.208, 7.58, 18.059], [3.298, 0.163, 19.038], [2.63, 5.988, 23.721], [7.377, 9.262, 18.368], [10.322, 2.487, 23.67], [0.352, 0.338, 17.758], [7.882, 5.982, 23.722], [2.624, 9.488, 23.725], [10.276, 7.739, 21.714], [9.027, 7.736, 23.3], [3.318, 5.42, 16.94], [6.44, 9.484, 22.2], [3.991, 2.812, 18.499], [9.028, 0.733, 23.302], [3.768, 5.775, 19.712], [7.553, 4.23, 21.911], [8.99, 5.898, 19.827], [7.436, 6.742, 14.961], [3.774, 0.735, 23.3], [5.026, 0.734, 21.716], [7.555, 0.731, 21.914], [3.196, 3.39, 16.567], [5.027, 7.733, 21.713], [3.774, 7.737, 23.297], [3.776, 4.236, 23.302], [10.207, 0.898, 19.633], [0.937, 9.444, 20.037], [9.062, 2.428, 19.267], [1.19, 5.989, 22.194], [4.926, 7.527, 19.642], [0.981, 6.061, 20.081], [6.44, 5.983, 22.199], [7.554, 7.735, 21.912], [5.026, 4.234, 21.717], [10.278, 0.735, 21.714], [8.882, 9.574, 19.605], [10.323, 5.988, 23.667], [2.249, 6.177, 18.419], [1.54, 3.563, 15.47], [1.059, 4.452, 17.977], [2.304, 7.739, 21.906], [2.305, 0.738, 21.909], [3.383, 7.98, 18.49], [6.439, 2.481, 22.2], [5.002, 0.928, 19.496], [1.188, 9.488, 22.195], [3.632, 1.475, 16.015], [2.03, 9.522, 18.093], [10.318, 9.488, 23.67], [1.191, 2.487, 22.197], [2.629, 2.488, 23.726], [9.012, 4.612, 17.59], [0.896, 7.719, 18.029], [8.716, 7.61, 17.853], [8.091, 9.78, 16.514], [5.065, 9.484, 23.668], [9.027, 4.232, 23.298], [5.071, 2.484, 23.674], [5.073, 5.988, 23.673], [7.876, 9.484, 23.733], [2.305, 4.237, 21.911], [0.947, 2.469, 20.1], [10.16, 4.119, 19.487], [10.277, 4.233, 21.712], [10.427, 4.626, 16.138], [9.914, 5.616, 10.49], [3.605, 10.434, 13.762], [8.395, 1.87, 15.72], [9.811, 0.442, 16.043], [8.94, 7.77, 15.674], [4.525, 3.971, 15.145], [0.788, 0.821, 14.711], [0.161, 0.375, 12.368], [5.937, 9.438, 19.991], [6.154, 4.616, 17.887], [7.019, 3.831, 14.328], [10.375, 6.432, 15.588], [7.549, 5.665, 13.286], [0.868, 2.727, 13.144], [4.885, 6.853, 15.434], [6.313, 5.986, 20.089], [6.589, 0.633, 16.077], [6.349, 0.748, 12.246]]}, "structure_after_r2SCAN": {"cell_angstrom": [10.5, 10.5, 29.0], "elements": "Si Si O O O O Si Si O Si Si Si O O Si O O O O O Si Si Si O Si Si O O Si Si O Si O O O O O Si Si O O O O O O O O O O O Si O Si O O O Si O O O Si O O O O O O O O Si Si O O O O O Hf Hf Hf O O O Hf O O O O O Hf O Hf O Hf O O O O Hf O O Hf O Hf Hf Hf O O Hf Hf O Hf O O O O O Hf O O O O O Hf Hf Hf O Hf O Hf O O O O O O Hf O O O O O Hf O Hf Sr O O Sc Sc O O O O O O O Sc Sr Sr O Sc Sr", "tags": "111011101000100000101010100111110001000011100110010010100101111001100101112111111212122221212121122212221112112222121112212121122211112222221121111111111111111111", "positions_angstrom": [[0.511, 9.897, 13.702], [8.127, 1.068, 9.22], [1.793, 5.689, 9.555], [2.651, 1.291, 7.263], [5.135, 9.653, 15.667], [9.884, 8.725, 10.864], [3.687, 10.364, 15.365], [8.625, 1.405, 6.154], [8.728, 6.879, 12.256], [2.862, 2.906, 7.194], [1.826, 6.92, 8.546], [10.411, 3.842, 6.104], [2.548, 9.437, 16.069], [6.499, 3.457, 7.427], [7.624, 4.631, 7.471], [4.256, 3.054, 6.272], [7.015, 5.874, 6.647], [8.949, 10.359, 5.731], [7.656, 9.375, 12.363], [7.37, 8.236, 5.605], [10.455, 10.246, 10.826], [3.783, 0.12, 7.301], [2.384, 4.21, 10.008], [3.461, 9.398, 6.27], [8.397, 8.285, 11.542], [7.291, 8.768, 8.812], [8.755, 1.414, 7.797], [1.108, 3.526, 10.666], [8.281, 2.683, 14.195], [7.293, 3.933, 10.26], [5.813, 1.513, 14.391], [4.926, 4.476, 11.719], [2.096, 7.242, 5.4], [6.136, 8.044, 7.922], [7.091, 1.838, 5.668], [1.553, 8.811, 13.127], [9.135, 4.276, 7.017], [0.604, 6.722, 5.888], [6.324, 7.329, 6.458], [3.176, 3.6, 8.652], [3.965, 7.712, 13.442], [9.848, 9.186, 14.568], [7.373, 2.327, 9.884], [7.843, 4.937, 9.035], [9.776, 2.42, 5.522], [7.547, 7.93, 10.143], [1.746, 8.251, 9.406], [1.421, 3.504, 6.687], [3.222, 7.095, 7.723], [8.138, 4.354, 11.527], [3.409, 7.758, 6.245], [8.639, 8.682, 7.852], [5.46, 3.048, 14.139], [4.869, 7.239, 5.736], [5.643, 5.569, 12.627], [10.0, 7.893, 5.623], [8.78, 8.806, 6.204], [1.392, 0.054, 10.103], [7.026, 10.352, 9.06], [5.719, 4.214, 10.328], [3.18, 8.942, 12.922], [4.989, 3.048, 12.554], [3.432, 9.298, 11.285], [5.224, 0.85, 7.076], [3.758, 9.966, 8.762], [9.461, 3.827, 14.261], [3.405, 4.62, 11.203], [0.204, 5.249, 5.267], [0.657, 6.54, 7.505], [2.642, 9.53, 9.904], [5.748, 2.313, 6.555], [9.354, 0.678, 10.136], [8.303, 1.819, 12.889], [5.989, 2.401, 20.003], [7.777, 2.348, 23.595], [6.274, 0.439, 17.926], [7.507, 5.747, 18.198], [5.001, 4.051, 19.348], [10.002, 7.591, 19.454], [6.113, 7.46, 17.908], [3.214, 0.052, 18.901], [2.527, 5.853, 23.588], [7.289, 9.14, 18.247], [10.218, 2.351, 23.538], [0.285, 0.21, 17.644], [7.779, 5.847, 23.59], [2.52, 9.352, 23.592], [10.172, 7.604, 21.581], [8.923, 7.6, 23.167], [3.207, 5.332, 16.789], [6.336, 9.348, 22.067], [3.872, 2.724, 18.388], [8.924, 0.597, 23.17], [3.683, 5.65, 19.576], [7.449, 4.095, 21.778], [8.887, 5.748, 19.675], [7.401, 6.63, 15.0], [3.67, 0.599, 23.168], [4.922, 0.598, 21.583], [7.452, 0.596, 21.781], [3.117, 3.292, 16.47], [4.923, 7.597, 21.581], [3.67, 7.601, 23.164], [3.673, 4.1, 23.169], [10.104, 0.766, 19.512], [0.852, 9.309, 19.903], [8.963, 2.293, 19.122], [1.087, 5.853, 22.061], [4.845, 7.392, 19.511], [0.88, 5.928, 19.944], [6.337, 5.847, 22.066], [7.45, 7.6, 21.779], [4.922, 4.099, 21.584], [10.174, 0.599, 21.582], [8.786, 9.447, 19.486], [10.219, 5.852, 23.535], [2.161, 6.058, 18.301], [1.462, 3.411, 15.354], [0.987, 4.314, 17.851], [2.2, 7.604, 21.773], [2.202, 0.603, 21.776], [3.3, 7.852, 18.367], [6.336, 2.345, 22.068], [4.924, 0.789, 19.382], [1.084, 9.353, 22.062], [3.587, 1.369, 15.941], [1.948, 9.394, 17.99], [10.214, 9.353, 23.537], [1.087, 2.352, 22.064], [2.525, 2.352, 23.593], [8.938, 4.482, 17.431], [0.801, 7.595, 17.902], [8.631, 7.495, 17.751], [8.049, 9.678, 16.403], [4.961, 9.348, 23.535], [8.924, 4.097, 23.165], [4.967, 2.348, 23.541], [4.969, 5.852, 23.541], [7.772, 9.349, 23.6], [2.201, 4.102, 21.778], [0.844, 2.338, 19.96], [10.069, 3.975, 19.354], [10.173, 4.098, 21.579], [10.373, 4.515, 16.024], [9.962, 5.592, 10.617], [3.539, 10.364, 13.691], [8.364, 1.771, 15.566], [9.763, 0.337, 15.941], [8.938, 7.667, 15.638], [4.448, 3.847, 15.049], [0.784, 0.686, 14.649], [0.118, 0.253, 12.341], [5.85, 9.305, 19.853], [6.052, 4.487, 17.749], [6.964, 3.738, 14.26], [10.364, 6.323, 15.482], [7.516, 5.602, 13.308], [0.85, 2.587, 13.076], [4.815, 6.888, 15.469], [6.229, 5.862, 19.941], [6.548, 0.525, 15.964], [6.296, 0.675, 12.161]]}, "run_times": ["melt and quench of 2 cells with the learned potential PET-MAD, 64 runs (162 atoms): 1,805 to 4,701 s each on 4 vCPUs (AMD EPYC, Intel Xeon).", "r²SCAN relaxation, 128 runs (162 atoms): 118 to 1,779 s each on 16 vCPUs (AMD EPYC, Intel Xeon).", "HSE06 single point, 4 runs (162 atoms): 430 to 992 s each on 16 vCPUs (AMD EPYC, Intel Xeon)."]}